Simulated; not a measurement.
{"formula": "Nd(SO4)(OH)", "space_group": "P2_1/c", "property": "point defect", "of": {"defect": "Cl on O's site", "site": ["O", "4e", 0.2363, 0.5852, 0.0413]}, "method": {"name": "HSE06 supercell at one k-point, with the atoms held where r²SCAN left them after a search in PBEsol, and corrected for its size", "program": "VASP 6.6.1, with our DFT code for the band gap and the permittivities, and pydefect 0.10.1 for the correction"}, "notes": ["A charge more negative than −1 would be unusual for this defect, and isn't counted. Its last electrons may be trapped on the host's atoms beside it.", "Only the nearest neighbours are listed, so longer bonds may be left out.", "The remaining notes are on the crystal's structure and ground state.", "Nd is calculated as trivalent, with its 4f electrons held in the core, so their moment and levels are left out. Its PAW file is pslibrary's, regenerated with an added f projector that was set by agreement with VASP.", "The gap in r²SCAN is usually too narrow, but the 4f levels that are left out, above all Pr's and Tb's, can really lie inside a wide gap, and make the real one narrower still."], "caution": "Some of these results are doubtful; see the notes after them.", "structure": {"cell": {"a": 4.491, "b": 12.491, "c": 7.043, "beta": 111.34}, "sites": [["Nd", "4e", 0.1642, 0.0644, 0.3019], ["H", "4e", 0.2101, 0.6543, 0.9742], ["S", "4e", 0.4052, 0.1455, 0.8869], ["O", "4e", 0.198, 0.0687, 0.9488], ["O", "4e", 0.2278, 0.2455, 0.8185], ["O", "4e", 0.2363, 0.5852, 0.0413], ["O", "4e", 0.3014, 0.6654, 0.4386], ["O", "4e", 0.4717, 0.0963, 0.7157]], "relaxed_in": "r²SCAN", "starting_structure": "a measured one from the Crystallography Open Database"}, "values": {"host_band_gap_eV": 7.38, "stable_charges": [1, -1], "further_charges_may_be_stable": true, "transition_levels": [{"charges": "+1/-1", "above_valence_band_eV": 4.54, "below_conduction_band_eV": 2.84}]}, "ground_state": {"method": "r²SCAN", "program": "our DFT code", "energy_above_hull_meV_per_atom": 0, "magnetic_order_without_4f_moments": "none"}, "notes_on_the_results": {"notes": ["Charges from +1 to −3 were calculated, in a supercell of 128 atoms whose images lie 9.6 Å apart. There, at one mean-value k-point, away from Γ, VASP relaxed 22 defect structures with PBEsol, and then, with r²SCAN, the best at each charge that the defect held. A relaxation stops, often at its first step in the second functional, once it is predicted to gain under 4 meV more in the first or 8 meV in the second, and that gain is counted. One that runs out of steps may have up to 50 meV left. The size correction (after Kumagai and Oba) uses a static permittivity of 7.7 to 10.5 by axis. Of three sites it is on the one that is lowest at a charge of +1, by 1.07 and 1.62 eV in PBEsol. Its other charges were started only there, and on another site its levels may differ. Of the five sites that O has, only three were calculated.", "VASP then ran HSE06 on five of the defect's structures and on the perfect cell, with the atoms held. Those are the states that were stable in r²SCAN or might become so, and the hybrid hasn't tested any other charge. The valence-band top is the perfect cell's highest level, moved by r²SCAN's step from its k-point to the true top, and the gap of 7.4 eV is HSE06's by our DFT code. The 4f electrons of Nd are held in the core, so any band edge, level or trapping that they would bring is left out.", "The study in r²SCAN has these doubts. At a charge of −3, but for the move of the conduction-band bottom to HSE06's, electrons are bound hardly more deeply than in the perfect crystal, if at all, and may lie on the host. So that charge isn't counted. Whether a charge more negative than −1 is stable isn't known, since that turns on an energy that this method can't give. The hybrid ran only on its structures, so a level beside a charge of −3 isn't settled here either.", "As the Fermi level rises through the gap, the defect's charge seems to go from +1 to −1, then −3. (+1/−1) lies 4.54 eV above the valence-band top and 2.84 eV below the conduction-band bottom. It takes more than one electron at once (negative U), and there the charge 0 lies 1.67 eV higher. (−1/−3) isn't settled, and came out 6.18 eV above the valence-band top and 1.21 eV below the conduction-band bottom. It takes more than one electron at once (negative U), and there the charge −2 lies 1.13 eV higher.", "Counting from the valence-band top, the study from r²SCAN's energies, in the same gap, has (+1/−1) at 4.50 eV; (−1/−3) at 6.14 eV. Not all of that study's levels are settled.", "At a charge of +1, it has 1 H at 1.91 Å and 1 Nd at 2.72 Å, where O had 1 H at 0.97 Å and 1 Nd at 2.44 Å, and lies 0.4 Å off the site, and one H atom has moved 1.3 Å away from the defect's site. At a charge of −1, it has 3 Nd at 2.67 to 2.89 Å and 10 O at 2.69 to 3.23 Å, where O had 1 H at 0.97 Å, 3 Nd at 2.44 to 2.52 Å and 9 O at 2.60 to 3.36 Å (of which 1 H is now 4.03 Å away), and lies 0.4 Å off the site, and one H atom has moved 3.8 Å away from the defect's site. At a charge of −3, it has 3 Nd at 2.80 to 2.88 Å, 9 O at 2.83 to 3.15 Å and 1 S at 3.39 Å, where O had 1 H at 0.97 Å, 3 Nd at 2.44 to 2.52 Å, 7 O at 2.60 to 3.31 Å and 1 S at 3.41 Å (of which 1 H is now 3.63 Å away), and lies 0.5 Å off the site, and one H atom has moved 3.0 Å away from the defect's site.", "At a charge of −3, HSE06 leaves a force of 1.1 eV/Å, net of any in the perfect cell, on an atom, so that state might gain up to some tenths of an eV by relaxing.", "At a charge of −3 at least one starting structure didn't settle, or rearranged the whole cell, and is left out.", "HSE06 often makes so wide a gap too narrow, by a few tenths of an eV or, in the widest, by over 2 eV, so levels may lie further from one edge or both than is given, and one just inside the true gap may be missed."], "on_the_method": {"known_error": "Twenty donors' levels were 0.13 eV from measured ones on average, but the eight deeper than 0.1 eV were 0.3 off and the worst 1.2."}}, "run_times": {"this_property": ["Our DFT code, r²SCAN single point (32 atoms, 24 k-points): 28 s on 4 vCPUs (Intel Xeon).", "Our DFT code, HSE06 single point with band energies (32 atoms, 12 k-points, bands at 4 k-points): 2.2 min on 16 vCPUs (Intel Xeon).", "Our DFT code, r²SCAN single point with band energies (32 atoms, 56 k-points, bands at 4 k-points): 10 s on 16 vCPUs (Intel Xeon).", "Our DFT code, r²SCAN DFPT Γ-point phonons, permittivity and Born charges with their ground state (32 atoms, 24 k-points): 18 min on 16 vCPUs (Intel Xeon).", "pydefect, finite-size charge corrections, 31 runs: 2 to 4 s each on 4 vCPUs, summing to 83 s.", "Its runs, timed or not, include those on the perfect crystal, and the semilocal search for the defect's structures."]}}